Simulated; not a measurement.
{"series": "Core levels of the products of the adsorption of the compounds MH4 on bare W(110)", "what_changes": "the central atom M", "about": "These values are gathered from the members' own records, and the series may have further members that aren't given here. A pair of members is compared in the methods that have both. The methods disagree on it if two put it in opposite orders, each by more than any stated margin, and it's otherwise too close to tell if one is within that margin. Signs are counted likewise. A percentage is null where the mean size is within the margin. Agreement between methods doesn't show that they're right.", "quantities": [{"quantity": "shift of the named atom's line from the free molecule's, in eV", "methods_and_checks": ["Plane-wave PAW DFT in VASP 6.6.1, as the difference of total energies with and without a core hole, corrected on a surface for the hole's periodic images. Each functional takes the same structure, which r²SCAN+rVV10 in our DFT code relaxed, mostly from a learned potential's proposal. Each element's binding energies are tied to one measured line, so the functionals' agreement on their size shows little, and it's their changes between members that test them. The runs have a frozen core, and on our test molecules r²SCAN's 2p shifts of Al, Si, P and S were on average 6 to 7% larger than all-electron PySCF's, by up to 0.6 eV, and some metals' were off by as large a share or more. A small shift whose initial- and final-state parts nearly cancel can be off by a larger one. A member with unlike atoms of an element gives the sort that its note names. Unless the quantity names an element, that atom can be of another element from one member to the next, as the one that binds comes first. Outside metals each face has its own zero, its vacuum level, so a change of binding energy between faces includes that of their potentials, and spectra wouldn't show it as it stands. Members can differ in their site and coverage, and their own records have the known errors."], "members": [{"member": "SiH4", "note": "2p3/2 of Si in SiH3, bonded to 3 H, and to 3 W of the surface; counted from free SiH4's Si bonded to 4 H; its sort is unchecked against measurements", "r²SCAN": -2.46, "RPBE": -2.64, "PBEsol": -2.35}, {"member": "GeH4", "note": "3d5/2 of Ge in GeH, bonded to H, and to 4 W of the surface; counted from free GeH4's Ge bonded to 4 H; its sort is unchecked against measurements", "r²SCAN": -3.46, "RPBE": -3.52, "PBEsol": -3.27}], "agreement": {"margin": 0.1, "all methods": {"on_each_member's_sign": {"agree": 2, "disagree": 0}, "on_each_pair's_order": {"agree": 1, "disagree": 0}}, "RPBE against r²SCAN": {"on_each_member's_sign": {"agree": 2, "disagree": 0}, "on_each_pair's_order": {"agree": 1, "disagree": 0}, "mean_difference": -0.12, "mean_absolute_difference_as_percent_of_the_mean_size": 4.1, "mean_absolute_difference_in_changes_between_members_as_percent_of_their_mean_size": 12.0}, "PBEsol against r²SCAN": {"on_each_member's_sign": {"agree": 2, "disagree": 0}, "on_each_pair's_order": {"agree": 1, "disagree": 0}, "mean_difference": 0.15, "mean_absolute_difference_as_percent_of_the_mean_size": 5.1, "mean_absolute_difference_in_changes_between_members_as_percent_of_their_mean_size": 8.0}}}, {"quantity": "shift from the substrate's own line, of a surface atom that the species has changed, in eV", "methods_and_checks": ["Plane-wave PAW DFT in VASP 6.6.1, as the difference of total energies with and without a core hole, corrected on a surface for the hole's periodic images. Each functional takes the same structure, which r²SCAN+rVV10 in our DFT code relaxed, mostly from a learned potential's proposal. Each element's binding energies are tied to one measured line, so the functionals' agreement on their size shows little, and it's their changes between members that test them. The runs have a frozen core, and on our test molecules r²SCAN's 2p shifts of Al, Si, P and S were on average 6 to 7% larger than all-electron PySCF's, by up to 0.6 eV, and some metals' were off by as large a share or more. A small shift whose initial- and final-state parts nearly cancel can be off by a larger one. A member with unlike atoms of an element gives the sort that its note names. Unless the quantity names an element, that atom can be of another element from one member to the next, as the one that binds comes first. Outside metals each face has its own zero, its vacuum level, so a change of binding energy between faces includes that of their potentials, and spectra wouldn't show it as it stands. Members can differ in their site and coverage, and their own records have the known errors."], "members": [{"member": "SiH4", "note": "4f7/2 of surface W bonded to H and 10 W, and to Si of the species; its sort is unchecked against measurements", "r²SCAN": -0.28, "RPBE": -0.26, "PBEsol": -0.27}, {"member": "GeH4", "note": "4f7/2 of surface W bonded to H and 10 W, and to Ge of the species; its sort is unchecked against measurements", "r²SCAN": -0.22, "RPBE": -0.22, "PBEsol": -0.22}], "agreement": {"margin": 0.1, "all methods": {"on_each_member's_sign": {"agree": 2, "disagree": 0}, "on_each_pair's_order": {"agree": 0, "disagree": 0, "too_close_to_tell": 1}}, "RPBE against r²SCAN": {"on_each_member's_sign": {"agree": 2, "disagree": 0}, "on_each_pair's_order": {"agree": 0, "disagree": 0, "too_close_to_tell": 1}, "mean_difference": 0.01, "mean_absolute_difference_as_percent_of_the_mean_size": 4.0, "mean_absolute_difference_in_changes_between_members_as_percent_of_their_mean_size": null}, "PBEsol against r²SCAN": {"on_each_member's_sign": {"agree": 2, "disagree": 0}, "on_each_pair's_order": {"agree": 0, "disagree": 0, "too_close_to_tell": 1}, "mean_difference": 0.005, "mean_absolute_difference_as_percent_of_the_mean_size": 2.0, "mean_absolute_difference_in_changes_between_members_as_percent_of_their_mean_size": null}}}]}